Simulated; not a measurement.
{"formula": "DySCl", "space_group": "P2_1/c", "property": "refractive index and optical absorption", "method": {"name": "r²SCAN by independent particles, moved to HSE06's gap, without excitons, local fields, phonons or spin–orbit coupling", "program": "our DFT code"}, "notes": ["The 4f electrons of Dy are held in the core, so every transition from or to them is missing, and the real crystal can absorb light below these onsets.", "The onsets share the error of HSE06's gap. In our tests on six semiconductors with 4f electrons in the core, HSE06's gap was narrower than the measured one, mostly an edge of absorption, by 0.35 eV on average and by up to 0.6.", "Coordinates of k are in the reciprocal axes of the conventional cell.", "The remaining notes are on the crystal's structure and ground state.", "Dy is calculated as trivalent, with its 4f electrons held in the core, so their moment and levels are left out. Its PAW file is pslibrary's, regenerated with an added f projector that was set by agreement with VASP.", "The gap in r²SCAN is usually too narrow, but the 4f levels that are left out, above all Pr's and Tb's, can really lie inside a wide gap, and make the real one narrower still."], "structure": {"cell": {"a": 6.625, "b": 6.656, "c": 6.798, "beta": 100.98}, "sites": [["Dy", "4e", 0.1887, 0.0445, 0.2937], ["S", "4e", 0.0637, 0.7426, 0.5121], ["Cl", "4e", 0.4376, 0.167, 0.6607]], "relaxed_in": "r²SCAN", "starting_structure": "a calculated one from the Materials Project"}, "values": {"refractive_index_at_long_wavelengths": 2.15, "electronic_permittivity": 4.63, "refractive_index_at_589_nm": 2.23, "refractive_index_at_589_nm_by_polarisation": {"perpendicular to the bc plane": 2.12, "along b": 2.28, "along c": 2.29}, "birefringence_at_long_wavelengths": 0.13, "birefringence_at_589_nm": 0.163, "abbe_number": 20, "onset_of_direct_absorption_at_1_per_μm_eV": 3.9, "onset_above_band_gap_eV": 0.14, "onset_of_direct_absorption_at_10_per_μm_eV": 3.99, "direct_absorption_at_589_nm_per_μm": 0, "efficiency_of_an_ideal_solar_cell_0.5_μm_thick_by_direct_absorption_percent": 0.1}, "ground_state": {"method": "r²SCAN", "program": "our DFT code", "energy_above_hull_meV_per_atom": 0, "magnetic_order_without_4f_moments": "none"}, "notes_on_the_results": {"notes": ["Every transition is moved up by 0.62 eV, which makes the least direct gap 3.86 eV, as in HSE06. The band gap in HSE06 is 3.76 eV, and without phonons nothing is absorbed between the two.", "The transition across r²SCAN's least direct gap, at the zone-boundary point k = (0.5, 0, 0), is weak: its Kane energy 2|p|²/m is 0.02 eV, as a mean over polarisations. The first transition at that point whose mean Kane energy is 1 eV or more lies 0.26 eV higher.", "Some polarisation reaches 1 per μm at 3.87 eV, and at 4.52 eV all of them do, a spread of 0.65 eV. The first polarisation lies along c and the last nearly perpendicular to the bc plane, 83° apart.", "Up to 11 eV, the mean ε₂, smoothed, has peaks of 3.2 at 4.8 eV and 7.4 at 7.5 eV.", "The remaining notes are on the crystal's structure and ground state.", "Only estimates put some other structures of this formula higher, so one may still be lower. They rest on stored DFT results in our DFT code's r²SCAN+rVV10 and VASP's r²SCAN, shifted by a fit to the scale of our DFT code's r²SCAN. Only the shift depends on structures that a learned potential relaxed."], "on_the_method": {"known_error": "We have no test with 4f electrons held in the core, and in our tests on 54 other crystals with direct gaps over 1.2 eV, it missed the refractive index measured below the gap by 3% on average."}}, "run_times": {"this_property": ["Our DFT code, HSE06 single point with band energies (12 atoms, 3×3×3 k-mesh, bands at 9 k-points): 2.0 min on 16 vCPUs (AMD EPYC).", "Our DFT code, r²SCAN single point with independent-particle optics, 2 runs (12 atoms, 64 k-points): 21 s (1 k-point for the optics, 45 empty bands) and 12 min (75 empty bands) on 4 vCPUs (AMD EPYC).", "Together these used 80 vCPU-minutes."]}}